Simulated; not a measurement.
{"material": "amorphous Si₆₁Ti₁₈P₁₄Zr₇ oxide", "family": "silicate glasses and oxynitrides", "design": {"base": "Si", "second": "Zr", "second_percent": 7, "third": "P", "third_percent": 14, "fourth": "Ti", "fourth_percent": 18, "nitrogen": 0}, "nominal_atomic_percent": {"O": 67.43, "P": 4.56, "Si": 19.87, "Ti": 5.86, "Zr": 2.28}, "method": "One cell of this glass, which learned potentials quenched from the melt and DFT then relaxed. One cell's values scatter about the glass's. Springs kept the hot anions from pairing. So fast a quench leaves more disorder than a real glass has, and the composition may really crystallise or unmix. VASP then calculated the cells in r²SCAN+rVV10 at one k-point, without spin. A cell counts as relaxed if no force is over 0.15 eV/Å. A learned potential proposes how the ions follow a strain or a field, and directions in which it slides are pinned. That can leave one cell's modulus a fifth too high. The moduli are Voigt's averages, an upper bound. Neighbours are counted within 1.32 times the cation's usual distance to its three nearest anions, and their means are over the cations. The mean bond length averages each kind of bond's median. The formation energy is from the elements' crystals and molecules, whose runs had their own cutoff and k-meshes, with no correction. The electrons' responses are plain r²SCAN's. The spectrum is of independent electrons on a finer mesh, with the empty bands raised by HSE06's shift. Tauc's line is fitted where α is 30,000 to 200,000 per cm, and no gap is given where it ends well below the cells' lowest transitions. The index is at 633 nm, from ε∞ in a finite field, with that spectrum's dispersion.", "check_against_measurements": {"summary": "Against measurements on dense films and bulk glasses of oxides and oxynitrides, this method's mean error, and its root-mean-square error in a change, were: density 1% low and 5% (45 cases); Young's modulus 18% low and 21% (29 cases); index 1% high and 3% (34 cases); dielectric constant κ 3% low and 37% (76 cases); Tauc gap 13% low and 23% (31 cases, and 1 with no value). Over amorphous materials of all sorts, they were 1% high and 2% for 50 bond lengths, and 1% high and 13% for 53 coordination numbers. No formation energy or thermal conductivity was compared.", "properties": {"density": {"bar": "met", "least_change_taken_as_resolved": "12%"}, "Young's modulus": {"bar": "missed, with an error in a change of 21% (23% among films), against a bar of 11% and 64% for predicting no change", "least_change_taken_as_resolved": "26%"}, "refractive index": {"bar": "missed, with an error in a change of 4.1% among films, against a bar of 3.5% and 19% for predicting no change", "least_change_taken_as_resolved": "7%"}, "dielectric constant κ": {"bar": "missed, with an error in a change of 37% (45% among films), against a bar of 15% and 90% for predicting no change", "least_change_taken_as_resolved": "57%"}, "Tauc gap": {"bar": "missed, with an error in a change of 23%, against a bar of 9% and 39% for predicting no change", "least_change_taken_as_resolved": "26%"}, "mean bond length": {"bar": "missed, with an error in a change of 2.7% among films, against a bar of 2% and 22% for predicting no change", "least_change_taken_as_resolved": "4%"}, "mean coordination number": {"bar": "missed, with an error in a change of 13% (15% among films), against a bar of 10% and 69% for predicting no change", "least_change_taken_as_resolved": "17%"}}}, "atoms_in_the_cell": {"O": 66, "P": 4, "Si": 19, "Ti": 6, "Zr": 3}, "density_g_per_cm3": 2.776, "youngs_modulus_gpa": 61.057, "mean_coordination": 4.25, "mean_bond_length_angstrom": 1.718, "formation_energy_ev_per_atom": -2.986, "static_dielectric_constant": 6.18, "refractive_index": 1.666, "tauc_gap_ev": 4.811, "bulk_modulus_gpa": 34.437, "shear_modulus_gpa": 25.345, "electronic_dielectric_constant": 2.712, "hse06_gap_between_levels_at_gamma_ev": 3.996, "failures": [], "structure_from_the_learned_potential": {"cubic_cell_side_angstrom": 11.058, "positions_angstrom": {"O": [[8.013, 10.231, 6.705], [9.821, 2.748, 4.88], [2.37, 4.641, 0.06], [3.17, 1.07, 3.948], [6.228, 8.147, 7.899], [5.381, 2.43, 8.69], [8.387, 4.086, 0.493], [0.594, 3.663, 9.267], [3.857, 7.499, 5.289], [8.675, 7.164, 3.057], [7.808, 2.255, 2.166], [4.603, 3.169, 0.295], [1.459, 5.444, 7.435], [0.675, 2.951, 6.712], [6.47, 4.579, 2.156], [10.813, 4.475, 0.492], [10.805, 1.983, 2.542], [9.751, 10.466, 8.786], [6.951, 7.069, 1.094], [1.366, 8.137, 4.095], [7.717, 6.107, 7.839], [10.235, 6.649, 7.358], [6.261, 1.11, 3.858], [1.233, 2.339, 0.417], [5.535, 9.511, 11.022], [0.728, 6.593, 9.633], [4.253, 4.739, 4.665], [3.422, 9.754, 3.033], [1.247, 8.217, 7.625], [5.48, 5.883, 6.858], [10.869, 6.007, 3.938], [9.392, 6.381, 0.628], [4.226, 0.906, 1.711], [2.028, 10.932, 8.223], [9.097, 8.861, 0.999], [5.231, 9.97, 5.33], [0.306, 9.116, 10.616], [8.879, 4.544, 3.072], [7.138, 10.711, 1.88], [3.264, 1.637, 6.277], [6.098, 1.049, 11.02], [2.983, 7.94, 10.88], [2.51, 9.845, 6.018], [6.69, 7.725, 5.351], [2.352, 5.858, 3.463], [9.65, 1.344, 7.047], [9.365, 4.06, 7.116], [8.688, 5.838, 5.393], [6.396, 2.039, 6.37], [2.828, 3.231, 8.233], [0.45, 0.843, 4.759], [3.519, 0.983, 10.332], [4.608, 5.787, 0.863], [7.911, 10.363, 10.414], [2.032, 3.571, 4.386], [5.436, 6.692, 3.214], [5.24, 0.291, 7.566], [3.659, 8.913, 8.329], [3.444, 3.936, 2.405], [1.612, 0.244, 1.887], [0.853, 7.089, 1.695], [10.377, 0.472, 0.464], [5.622, 6.371, 9.344], [7.546, 1.086, 8.426], [8.915, 0.512, 3.716], [9.361, 5.102, 9.502]], "P": [[9.467, 5.029, 10.944], [6.208, 1.538, 7.814], [3.057, 4.537, 3.777], [6.254, 6.566, 7.973]], "Si": [[2.305, 9.465, 7.615], [9.259, 5.892, 3.883], [4.615, 1.552, 0.282], [7.518, 0.84, 2.903], [3.079, 0.188, 2.544], [1.017, 6.816, 3.25], [10.206, 1.467, 3.953], [8.508, 7.481, 1.462], [3.763, 4.403, 0.844], [0.458, 1.224, 1.293], [5.905, 6.066, 1.825], [1.019, 3.782, 10.807], [7.889, 3.83, 2.025], [10.072, 2.773, 6.478], [9.041, 5.643, 6.98], [8.793, 0.161, 7.762], [1.43, 3.892, 7.9], [0.65, 6.76, 8.029], [6.676, 10.624, 0.308]], "Ti": [[1.199, 7.679, 11.032], [9.728, 10.066, 10.654], [2.938, 8.887, 4.583], [5.26, 6.5, 5.019], [6.551, 9.179, 6.313], [1.924, 1.861, 5.124]], "Zr": [[3.415, 1.338, 8.425], [4.618, 8.203, 9.887], [4.998, 0.861, 5.306]]}}, "structure_relaxed_by_dft": {"cubic_cell_side_angstrom": 11.08, "positions_angstrom": {"O": [[8.047, 10.26, 6.725], [9.858, 2.756, 4.893], [2.366, 4.645, 0.07], [3.18, 1.073, 3.972], [6.247, 8.158, 7.898], [5.392, 2.434, 8.727], [8.405, 4.093, 0.507], [0.595, 3.686, 9.283], [3.862, 7.521, 5.295], [8.698, 7.157, 3.04], [7.789, 2.265, 2.185], [4.604, 3.169, 0.295], [1.454, 5.462, 7.448], [0.681, 2.963, 6.732], [6.483, 4.61, 2.165], [10.824, 4.486, 0.483], [10.835, 1.994, 2.549], [9.779, 10.51, 8.812], [6.963, 7.086, 1.082], [1.361, 8.147, 4.102], [7.722, 6.116, 7.841], [10.244, 6.676, 7.389], [6.286, 1.063, 3.893], [1.218, 2.339, 0.405], [5.55, 9.516, 11.057], [0.713, 6.609, 9.654], [4.267, 4.769, 4.657], [3.435, 9.781, 3.045], [1.263, 8.229, 7.646], [5.489, 5.908, 6.85], [10.896, 5.998, 3.93], [9.401, 6.385, 0.609], [4.237, 0.921, 1.724], [2.04, 10.951, 8.24], [9.12, 8.873, 0.987], [5.258, 9.986, 5.387], [0.318, 9.147, 10.635], [8.894, 4.54, 3.086], [7.164, 10.734, 1.883], [3.266, 1.637, 6.305], [6.108, 1.035, 11.045], [2.984, 7.944, 10.896], [2.529, 9.855, 6.031], [6.717, 7.734, 5.346], [2.356, 5.867, 3.464], [9.662, 1.367, 7.073], [9.394, 4.08, 7.125], [8.721, 5.862, 5.401], [6.387, 2.049, 6.403], [2.838, 3.25, 8.256], [0.456, 0.842, 4.773], [3.529, 0.973, 10.356], [4.616, 5.796, 0.854], [7.925, 10.369, 10.429], [2.063, 3.576, 4.405], [5.428, 6.739, 3.199], [5.24, 0.302, 7.6], [3.682, 8.927, 8.344], [3.453, 3.953, 2.41], [1.623, 0.257, 1.899], [0.854, 7.108, 1.697], [10.394, 0.461, 0.483], [5.627, 6.383, 9.337], [7.549, 1.084, 8.442], [8.945, 0.524, 3.718], [9.36, 5.094, 9.521]], "P": [[9.476, 5.03, 10.962], [6.21, 1.544, 7.847], [3.067, 4.552, 3.78], [6.263, 6.58, 7.967]], "Si": [[2.32, 9.48, 7.633], [9.283, 5.895, 3.886], [4.626, 1.549, 0.285], [7.538, 0.838, 2.915], [3.092, 0.198, 2.56], [1.019, 6.82, 3.253], [10.241, 1.472, 3.963], [8.527, 7.491, 1.448], [3.77, 4.409, 0.843], [0.459, 1.224, 1.298], [5.91, 6.093, 1.819], [1.013, 3.791, 10.83], [7.895, 3.84, 2.037], [10.099, 2.789, 6.494], [9.058, 5.663, 6.992], [8.812, 0.176, 7.784], [1.436, 3.908, 7.917], [0.647, 6.779, 8.046], [6.695, 10.635, 0.312]], "Ti": [[1.195, 7.695, 11.051], [9.751, 10.086, 10.673], [2.927, 8.9, 4.583], [5.268, 6.529, 5.006], [6.596, 9.186, 6.318], [1.931, 1.867, 5.148]], "Zr": [[3.413, 1.348, 8.451], [4.627, 8.209, 9.913], [5.012, 0.851, 5.336]]}}, "run_times": ["melt and quench on the learned potential PET-MAD-S 1.6 (with VASP's single points, to correct its pressure), 6 runs (98 to 102 atoms): 6,353 to 11,999 s each on 4 vCPUs (AMD EPYC).", "r²SCAN+rVV10 relaxation in VASP, 6 runs (98 to 102 atoms): 330 to 1,077 s each on 16 vCPUs (AMD EPYC).", "r²SCAN response to a field in VASP, 4 runs (98 to 102 atoms): 1,344 to 2,143 s each on 16 vCPUs (AMD EPYC).", "r²SCAN+rVV10 force constants in VASP, 4 runs (98 to 102 atoms): 536 to 916 s each on 16 vCPUs (AMD EPYC).", "r²SCAN+rVV10 elastic constants in VASP, 5 runs (98 to 101 atoms): 759 to 1,247 s each on 16 vCPUs (AMD EPYC, Intel Xeon).", "HSE06 levels in VASP, 4 runs (98 to 102 atoms): 136 to 199 s each on 16 vCPUs (AMD EPYC, Intel Xeon).", "r²SCAN optical spectrum in VASP, 4 runs (98 to 102 atoms): 550 to 1,070 s each on 16 vCPUs (AMD EPYC).", "r²SCAN response to a field in VASP (again, by damped steps, as the Born charges had missed their sum rule), 2 runs (98 to 102 atoms): 1,804 to 2,751 s each on 16 vCPUs (AMD EPYC).", "r²SCAN+rVV10 elastic constants in VASP, with no result: 993 s on 16 vCPUs (AMD EPYC)."]}